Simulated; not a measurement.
{"subject": "Diffusion of one Y adatom on Rh(100)", "series": ["Adatoms on Rh(100), in which the adatom changes", "Y adatoms on metals' fcc (100) faces, in which the substrate's metal changes"], "substrate": "The cell has Rh₈₀ and one adatom, in 10.71 × 10.71 Å at 90°, and is 23.1 Å high. It was cut from the fcc crystal (a = 3.788 Å in r²SCAN+rVV10), with close-packed rows along x, and its lowest 32 atoms are held. The clean slab was relaxed in each semilocal method, also from one random shake, which found nothing lower by over 0.02 eV. No other reconstruction was tried, whatever the real face does.", "method": {"r²SCAN+rVV10": "Plane-wave PAW in the DFT code, with a cutoff of 450 eV (the middle of a smooth one), 3 × 3 k-points centred on Γ, Gaussian smearing of 0.15 eV extrapolated to zero, and a dipole correction. Sites and saddles were run without spin, unless a test of each found a lower magnetic state. Each site and saddle is converged to 0.03 eV/Å on DFT's own forces, and each saddle's DFT curvature along its path is negative or nearly zero, unless a doubt says otherwise. Forces had an SCF tolerance of 1e-6 eV an atom, which is looser than the default. Each energy had the default, and the program's search for lower electronic states.", "PBEsol": "Converged in the same way at its own lattice constant (-0.2%), with a cutoff of 420 eV. Its points began at r²SCAN+rVV10's, and it had no search of its own for other sites or paths.", "RPBE": "Converged in the same way at its own lattice constant (+1.7%), with a cutoff of 420 eV. Its points began at r²SCAN+rVV10's, and it had no search of its own for other sites or paths.", "search": "The learned potential PET-MAD-S v1.6.0, corrected to this case's 10 r²SCAN+rVV10 points, proposed the structures. From 5 unlike places it found 1 site and traced 1 path between sites, and 3 exchanges with one surface atom, of which DFT followed the lowest if it came within about 0.6 eV of the hops. Every energy here is DFT's, but which sites a saddle joins, and the stability of each point in other directions, rest on that corrected potential. An exchange that DFT didn't follow can still end far below the adatom's lowest site.", "left_out": "The energies have no zero-point or thermal part, and no spin–orbit coupling. The cell is neutral, and the surface has no defects but those named."}, "known_errors": ["Against 87 measured barriers on flat faces, mostly of metals, r²SCAN+rVV10's median error is 26% (0.08 eV), more often too high than too low, which misses our mark of 20%. Between cases that share an adatom or a substrate and differ by over 0.1 eV, it has the right order in 169 of 186 pairs, with a mean error of 47% of the mean difference. The measurements have errors too, and those of different laboratories sometimes differ severalfold. On the 67 that all three have, the median errors are 25% in r²SCAN+rVV10, 26% in PBEsol and 19% in RPBE.", "Against 26 measured adsorption energies of metal atoms, nearly all on metals, r²SCAN+rVV10's median error is 26% (0.53 eV; always guessing the measured median gives 15%), and it binds too strongly in 21. That misses our mark of 10%.", "A harder search from other starts, begun on another potential, was made for 24 random cases of this sort. It changed none of 31 barriers by over 0.03 eV, and 2 more had a value in only one of the searches. Rearranged structures are only met by chance, and it met one over 0.1 eV below the usual search's lowest in 1 of those cases. In one its lowest site was 1.6 eV (20%) higher.", "In 15 random cases on flat metals, two more layers with a finer k-mesh and more vacuum changed barriers by a mean of 0.01 eV (2% of their mean size) and at most 0.03 eV, and adsorption energies by a mean of 0.04 eV (1% or less of their mean size) and at most 0.14 eV. In 1 case the larger cell gave no barrier. In one more the two cells' lowest sites were unlike structures, 2.8 eV apart.", "In 11 random cases on flat metals, a wider cell changed barriers by a mean of 0.01 eV (3% of their mean size) and at most 0.07 eV, and adsorption energies by a mean of 0.04 eV (1% of their mean size) and at most 0.11 eV. In one more the two cells' lowest sites were unlike structures, 1.1 eV apart."], "meanings": "An adsorption energy is from the clean slab and the free atom, and is negative where the atom binds. A barrier for hopping is the highest saddle on the lowest route that was found from the adatom's lowest site to a copy of it, less that site's energy. A structure counts as rearranged, and not as a site, if an atom of the slab has left its place, or if the adatom lies over 2 Å below where it would touch the slab from above (by covalent radii).", "doubts": ["Some of these results are doubtful; see the notes after them."], "energies_eV": {"barrier for hopping, in the easiest direction": {"r²SCAN+rVV10": 0.503, "PBEsol": 0.522, "RPBE": 0.474}, "adsorption energy": {"r²SCAN+rVV10": -7.079, "PBEsol": -7.229, "RPBE": -6.063}}, "agreement_between_methods": ["The barrier for hopping spans 0.048 eV among these 3 methods, or 10% of their mean size.", "The adsorption energy spans 1.166 eV among these 3 methods, or 17% of their mean size.", "They agree on the sign of each energy that more than one of them gives."], "rates_per_second": {"about": "At 25, 100, 250 and 400 °C, for crossing one copy of that saddle from the site that its barrier counts from, by transition-state theory with no tunnelling or recrossing. Every method takes r²SCAN+rVV10's prefactors, which treat the adatom alone, on a held slab, as a quantum harmonic oscillator. The prefactors haven't been checked against measurements, and an error of 0.1 eV in a barrier changes a rate 49-fold at 25 °C and 5.6-fold at 400 °C.", "hopping, in the easiest direction": {"prefactor": "1.9e12, 1.9e12, 1.9e12, 1.9e12 (from vibrations of 2.2, 2.3 and 5.6 THz at the site, and 2.5 and 6.0 THz across the saddle)", "r²SCAN+rVV10": "6.0e3, 3.1e5, 2.7e7, 3.3e8", "PBEsol": "2.9e3, 1.7e5, 1.8e7, 2.4e8", "RPBE": "1.9e4, 7.5e5, 5.2e7, 5.4e8", "fastest_over_slowest": "6.5, 4.4, 2.9, 2.3"}}, "routes_in_r²SCAN+rVV10": {"barrier for hopping, in the easiest direction": "Routes of this height span the whole plane. On the corrected potential one of them has 1 move, of 2.7 Å, and advances by (0.0, -2.7) Å."}, "sites_and_saddles_in_r²SCAN+rVV10": {"lowest site": {"place": "a fourfold hollow", "nearest_neighbours_A": "4 Rh at 2.70", "height_over_the_clean_slab's_outermost_atom_A": 1.94, "most_displaced_atom_of_the_slab": "Rh, by 0.03 Å", "adatom's_Bader_charge_e": 1.53, "adatom's_Hirshfeld_moment_muB": 0.0, "change_in_the_work_function_eV": -1.3, "atoms_around_the_adatom_A": "Y 0.00 0.00 0.00; Rh 1.35 1.35 -1.91; Rh 1.35 -1.35 -1.91; Rh -1.35 -1.35 -1.91; Rh -1.35 1.35 -1.91; Rh 0.00 0.00 -3.72"}, "saddle of the hop": {"energy_over_the_lowest_site_eV": 0.503, "place": "a bridge", "nearest_neighbours_A": "2 Rh at 2.48", "height_over_the_clean_slab's_outermost_atom_A": 2.03, "most_displaced_atom_of_the_slab": "Rh, by 0.06 Å", "adatom's_Bader_charge_e": 1.48, "adatom's_Hirshfeld_moment_muB": 0.0, "change_in_the_work_function_eV": -1.34, "adatom's_rough_share_of_the_motion_along_the_path": 0.97, "atoms_around_the_adatom_A": "Y 0.00 0.00 0.00; Rh -1.38 0.00 -2.05; Rh 1.39 0.00 -2.05; Rh -1.33 -2.66 -2.00; Rh -1.33 2.66 -2.00; Rh 1.34 -2.66 -2.00; Rh 1.34 2.66 -2.00; Rh 0.01 -1.36 -3.84; Rh 0.01 1.36 -3.84"}}, "clean_surface": {"work_function_eV": {"r²SCAN+rVV10": 5.21, "PBEsol": 5.24, "RPBE": 4.9}, "top_layer's_d_band_centre_from_the_Fermi_level_eV": {"r²SCAN+rVV10": {"Rh": -1.83}}}, "free_atom": {"moment_muB": {"r²SCAN+rVV10": 1.0, "PBEsol": 1.0, "RPBE": 1.0}}, "notes_on_the_results": {"doubts": ["For the lowest site, saddle of the hop and clean slab, the program warned in r²SCAN+rVV10 that it couldn't rule out a lower magnetic state."]}, "run_times": ["r²SCAN+rVV10 relaxation of a bulk metal in the DFT code (1 atoms): 9 s on 8 vCPUs (AMD EPYC).", "r²SCAN+rVV10 relaxation of a clean slab (80 atoms): 1,579 s on 16 vCPUs (AMD EPYC).", "search for sites and paths on the learned potential PET-MAD-S v1.6.0 (81 atoms): 204 s on 8 vCPUs (AMD EPYC).", "r²SCAN+rVV10 single points that steer the search in the DFT code, 2 runs (81 atoms): 14 to 26 s each on one H100.", "search for sites and paths on the learned potential PET-MAD-S v1.6.0, corrected to the DFT points so far, 2 runs (81 atoms): 153 to 327 s each on 8 vCPUs (Intel Xeon).", "r²SCAN+rVV10 points that settle a minimum, and its search for lower states, in the DFT code (81 atoms): 145 s on one H100.", "r²SCAN+rVV10 points that settle a saddle, and its search for lower states, in the DFT code (81 atoms): 162 s on one H100.", "r²SCAN+rVV10 single point of a clean slab, with the search for lower states, in the DFT code (80 atoms): 1,683 s on 16 vCPUs (AMD EPYC).", "r²SCAN+rVV10 states of a free atom in the DFT code (1 atoms): 132 s on 8 vCPUs (Intel Xeon).", "r²SCAN+rVV10 single points for the adatom's vibrations in the DFT code, 2 runs (81 atoms): 25 to 31 s each on one H100.", "PBEsol relaxation of a bulk metal in the DFT code (1 atoms): 8 s on 8 vCPUs (AMD EPYC).", "PBEsol relaxation of a clean slab, 2 runs (80 atoms): 23 to 301 s each on 16 vCPUs (AMD EPYC).", "PBEsol single point of a clean slab, with the search for lower states, in the DFT code (80 atoms): 259 s on 16 vCPUs (AMD EPYC).", "PBEsol states of a free atom in the DFT code (1 atoms): 35 s on 8 vCPUs (Intel Xeon).", "PBEsol points that settle a minimum, and its search for lower states, in the DFT code (81 atoms): 32 s on one H100.", "PBEsol points that settle a saddle, and its search for lower states, in the DFT code (81 atoms): 42 s on one H100.", "RPBE relaxation of a bulk metal in the DFT code (1 atoms): 8 s on 8 vCPUs (AMD EPYC).", "RPBE relaxation of a clean slab, 2 runs (80 atoms): 21 to 274 s each on 16 vCPUs (AMD EPYC).", "RPBE single point of a clean slab, with the search for lower states, in the DFT code (80 atoms): 300 s on 16 vCPUs (AMD EPYC).", "RPBE states of a free atom in the DFT code (1 atoms): 20 s on 8 vCPUs (AMD EPYC).", "RPBE points that settle a minimum, and its search for lower states, in the DFT code (81 atoms): 35 s on one H100.", "RPBE points that settle a saddle, and its search for lower states, in the DFT code (81 atoms): 43 s on one H100."]}